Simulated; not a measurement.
{"formula": "MgZnO2", "space_group": "I-42d", "property": "piezoelectric response", "method": {"name": "r²SCAN, from the Berry phases and stresses of strained cells, the Born charges and the vibrations at Γ, at 0 K", "program": "dft", "known_error": "In our tests of r²SCAN on three crystals like wurtzite, d₃₃ was 2 to 20% from the measured one, and a soft crystal's coefficients, or those whose electrons' and atoms' parts largely cancel, can be much further off."}, "notes": ["The coefficients are the independent ones of one domain, in Voigt's notation, with x along a and y in the plane of a and b. e is for a held strain, and d for a free crystal.", "The remaining notes are on the crystal's structure and ground state.", "The gap in r²SCAN is typically 20 to 30% too narrow, by our tests."], "caution": "The crystal's structure or ground state is in some doubt; see the notes after the results.", "values": {"largest_longitudinal_e_C_per_m2": 0.9, "largest_longitudinal_d_pC_per_N": 6.0, "largest_shear_d_pC_per_N": 10.4, "size_of_hydrostatic_d_pC_per_N": 0.0, "largest_longitudinal_g_mV_m_per_N": 85.5, "largest_thickness_coupling_k2_percent": 5.3, "largest_shear_thickness_coupling_k2_percent": 11.9, "largest_clamped_film_e31f_C_per_m2": 0.79, "largest_harvesting_figure_GPa": 10.2, "e_C_per_m2": {"e14": 0.79, "e36": 0.77}, "d_pC_per_N": {"d14": 10.4, "d36": 10.2}, "elastic_constants_GPa": {"C11": 163, "C12": 123, "C13": 123, "C33": 169, "C44": 75.8, "C66": 75.5}}, "structure": {"cell": {"a": 4.541, "c": 9.161}, "sites": [["Mg", "4a", 0, 0, 0], ["Zn", "4b", 0, 0, 0.5], ["O", "8d", 0.2472, 0.25, 0.125]], "relaxed_in": "r²SCAN", "starting_structure": "a calculated one from the Alexandria database"}, "ground_state": {"method": "r²SCAN", "program": "dft", "energy_above_hull_meV_per_atom": 69, "magnetic_order": "none"}, "notes_on_the_results": {"notes": ["The longitudinal e is largest in size along (x, y, z) = (0.58, 0.58, 0.58), at +0.90 C/m². Of that, −0.54 comes from the electrons with the atoms held, and +1.44 from the atoms' shifts.", "A plate's most nearly longitudinal thickness vibration has a coupling k² of up to 5.3%, with the plate's normal along (x, y, z) = (0.58, 0.58, 0.57). Along it, the static permittivity with the cell held is 7.0, and the stiffness against stretching is 238 GPa. A shear thickness vibration's k² is up to 11.9%, with the normal along the lattice's [110]. Its motion is along (x, y, z) = (0.00, 0.00, 1.00), with an e of 0.79 C/m² in size and a stiffness at zero field of 75.8 GPa. The static permittivity along that normal is 6.9.", "In a film that its substrate holds in the plane, the transverse coefficient e₃₁,f, which is the charge on its faces for a stretch in the plane, is up to 0.79 C/m² in size, with the film's normal along a. With that normal, e₃₁,f is −0.79 C/m² for a stretch along (x, y, z) = (0.00, 0.71, −0.71), against +0.79 for one across that. Of the −0.79, +0.46 comes from the electrons with the atoms held, and −1.25 from the atoms' shifts. The harvesting figure e₃₁,f²/ε is up to 10.2 GPa, with the normal along a, where the film's relative permittivity is 6.9.", "In size, the largest longitudinal d is 6.0 pC/N, along (x, y, z) = (0.58, 0.58, 0.58). The largest voltage coefficient g of a plate with electrodes on its faces, which is d over the free crystal's permittivity, both along its normal, is 85.5 mV m/N, along (x, y, z) = (0.58, 0.58, 0.58). The largest shear coefficient of any cut is 10.4 pC/N in size, with the field along a, and the shear in the plane normal to the field. The crystal isn't polar, so an equal pressure on all sides gives no polarisation.", "The remaining notes are on the crystal's structure and ground state.", "Another structure of this formula, one from the Materials Project in space group R-3m, lies 19 meV per atom below the crystal."]}, "run_times": {"this_property": ["r²SCAN DFPT Γ-point phonons, permittivity and Born charges with their ground state (8 atoms, 147 k-points, further k-points of its own for the field's response): 16 s on 16 vCPUs (AMD EPYC).", "r²SCAN single point with Berry-phase polarisation, 5 runs (8 atoms, 6×6×6 k-mesh): 16 to 24 s each on 4 vCPUs (AMD EPYC), summing to 1.7 min.", "Together these used 11 vCPU-minutes."]}}